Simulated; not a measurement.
{"material": "Pmmn Cu₃Sn(100) on Fd-3m HfW₂(111)", "family": "joints between two conductors", "design": {"substrate": "HfW2", "film": "Cu3Sn", "fit": 1}, "method": "One abrupt interface between two stoichiometric slabs in vacuum, at 0 K, with the film strained to the substrate. Indices are on the axes of each space group's standard setting. Each crystal was relaxed beforehand in r²SCAN+rVV10 in VASP. The learned potential PET-MAD ranked its faces and endings, and with D3 chose the arrangement, and but for magnetic metals and some other magnets set the film's thinning and inner displacements and each slab's far face, which DFT holds as they are. r²SCAN+rVV10 in our DFT code (PAW, 480 eV, dipole correction) relaxed up to 6 Å on each side of the interface, and the same atoms of each slab alone, for up to three pairs of endings. The values are those of the pair with the highest work of separation less the cost of its two cuts, which is the potential's less what the bare slabs gain in DFT.", "check_against_measurements": {"summary": "The works were compared with published values for 30 pairs. The 6 pairs of solid elements, whose values rest on estimated surface energies, were 0.27 J/m² off (root mean square), but the 24 of a metal on a carbide, nitride or boride, mostly measured as liquid drops and then raised by 28% (the median by which the solid metals' calculated surface energies exceed their liquids' measured surface tensions), were 1.3 J/m² too high on average, and their differences hardly beat predicting none (1.15 against 1.26 J/m²). The work functions of 41 faces, nearly all of elements, were 0.31 eV off, and 0.11 eV too low on average. Works between other compounds, and the distance, are unchecked. About a fifth of the library was added after this comparison: most of its magnets, ordered alloys and semimetals, every crystal of over 24 atoms, and those with Pr, Nd or a noble gas.", "properties": {"work of separation": {"bar": "missed, with an error in a change of 1.18 J/m², against a bar of 0.45 and 1.44 for predicting no change", "least_change_taken_as_resolved": "1.45 J/m²"}, "contact potential": {"bar": "missed, with an error in a change of 0.41 eV, against a bar of 0.30 and 0.82 for predicting no change", "least_change_taken_as_resolved": "0.45 eV"}}}, "warnings": ["Nothing tests how far the two crystals would react in time, or whether this interface could be grown. Other faces, endings or oxygen contents can give very different values."], "substrate": {"formula": "HfW2", "space_group": "Fd-3m", "lattice_lengths_A": [7.558, 7.558, 7.558], "face": "(111)", "cells_in_the_ending": 1, "outer_planes_before_relaxing": "Hf, W at 0.5 Å, Hf at 1.1 Å, W₃ at 2.7 Å", "on_the_relaxed_bare_face": "each element's outermost atom lies at a depth of 0.0 Å for Hf and 0.4 Å for W", "bare_work_function_eV": 3.74}, "film": {"formula": "Cu3Sn", "space_group": "Pmmn", "lattice_lengths_A": [4.282, 5.459, 4.757], "face": "(100)", "cells_in_the_ending": 1, "outer_planes_before_relaxing": "Cu₃Sn, Cu₃Sn at 2.1 Å", "on_the_relaxed_bare_face": "each element's outermost atom lies at a depth of 0.0 Å for Sn and 0.3 Å for Cu", "note": "The lattice lengths are the unstrained crystal's, and the bare levels the strained film's.", "bare_work_function_eV": 4.72}, "fit": "2 cells of Cu₃Sn(100) on 2 of HfW₂(111), with [010] along [10-1], in 49.5 Å² and 84 atoms; the film is strained by −2.1% and −2.7% in the plane and +2.8% along its normal", "values": {"work_of_separation_J_per_m2": 3.73, "shortest_distance_across_A": 2.56, "contact_potential_eV": 0.98}, "standard_errors": {"work_of_separation_J_per_m2": 0.01, "contact_potential_eV": 0.69, "shortest_distance_across_A": 0.06}, "definitions": {"work_of_separation_J_per_m2": "The energy to part the interface into two relaxed slabs, with the film still strained.", "shortest_distance_across_A": "The shortest distance between an atom of the substrate and one of the film.", "contact_potential_eV": "The film's work function less the substrate's, on the bare faces that join.", "standard_errors": "Rough allowances for tied endings, a field in a slab, charge in r²SCAN's bands or a semimetal's gap on the k-mesh. They aren't statistical, and leave out the method's own error."}, "search": ["the learned potential PET-MAD, with D3's dispersion, relaxed 48 placings of 3 pairs of endings, and has a work of separation of 3.69 J/m² for this one", "HfW₂ ends, before relaxing and in one cell of its face, in Hf, W at 0.5 Å, Hf at 1.1 Å, W₃ at 2.7 Å", "Cu₃Sn ends, before relaxing and in one cell of its face, in Cu₃Sn, Cu₃Sn at 2.1 Å"], "other_endings": ["in the same DFT with HfW₂ ending in W₃, Hf at 1.6 Å, W at 2.2 Å, Hf at 2.7 Å, which ranks 0.01 J/m² behind: contact potential −0.40 eV and work of separation 3.74 J/m², with a bare work function of 5.12 eV for HfW₂ and Cu–W nearest across (its joined cell's furthest atom, of Sn, moved 0.17 Å)", "in the same DFT with HfW₂ ending in Hf, W₃ at 1.6 Å, which ranks 1.00 J/m² behind: contact potential +1.73 eV and work of separation 3.06 J/m², with a bare work function of 2.99 eV for HfW₂ and Cu–W nearest across (its joined cell's furthest atom, of Cu, moved 1.95 Å; less sure, for a rearranged joined cell)", "another pair of endings ties with the first, in this ranking or in the potential's alone, so its values could have come first"], "bonding": "shortest distance across 2.56 Å (Cu–Hf, the film's atom first); contacts within 1.17 times their covalent radii and 0.7 Å of both atoms' shortest: Cu–Hf 24.3 per nm² at 2.56–3.25 Å, Cu–W 8.1 per nm² at 2.62–2.63 Å, Sn–W 4.0 per nm² at 2.80 Å, Sn–Hf 6.1 per nm² at 3.24–3.25 Å", "structure": {"cell_A": [[5.344, 0.0, 0.0], [0.0, 9.257, 0.0], [0.0, 0.0, 38.4]], "symbols": "W W W Hf W Hf W W W Hf W Hf W W W Hf W Hf W W W Hf W Hf W W W Hf W Hf W W W Hf W Hf Cu Cu Cu Sn Cu Cu Cu Sn Cu Cu Cu Sn Cu Cu Cu Sn Cu Cu Cu Sn Cu Cu Cu Sn Cu Cu Cu Sn Cu Cu Cu Sn Cu Cu Cu Sn Cu Cu Cu Sn Cu Cu Cu Sn Cu Cu Cu Sn", "substrate_atoms": 36, "positions_from_the_learned_potential_A": [[4.04, 0.75, 6.91], [1.32, 0.75, 6.9], [2.67, 3.11, 6.91], [0.0, 3.08, 8.39], [2.67, 1.54, 9.01], [0.0, 9.26, 9.52], [1.34, 2.31, 11.18], [4.01, 2.31, 11.18], [2.67, 9.25, 11.18], [0.0, 0.0, 12.82], [5.34, 3.08, 13.37], [2.67, 1.54, 13.92], [4.0, 3.86, 15.57], [1.33, 3.86, 15.55], [5.34, 1.54, 15.57], [2.66, 1.55, 17.18], [0.01, 9.25, 17.72], [0.04, 3.08, 18.12], [1.36, 5.38, 6.91], [3.99, 5.38, 6.9], [0.0, 7.74, 6.91], [2.67, 7.71, 8.39], [0.0, 6.17, 9.01], [2.67, 4.63, 9.52], [4.01, 6.94, 11.18], [1.34, 6.94, 11.18], [5.34, 4.63, 11.18], [2.67, 4.63, 12.82], [2.68, 7.71, 13.37], [5.34, 6.17, 13.92], [1.34, 8.48, 15.56], [4.01, 8.48, 15.57], [2.67, 6.17, 15.57], [0.01, 6.18, 17.18], [2.64, 4.62, 17.72], [2.64, 7.71, 18.11], [3.97, 8.53, 31.15], [5.31, 6.32, 31.16], [2.62, 6.32, 31.16], [1.29, 8.62, 31.5], [1.3, 5.58, 29.04], [0.01, 7.84, 29.05], [2.58, 7.84, 29.05], [3.97, 5.53, 29.02], [3.97, 8.5, 26.87], [5.3, 6.34, 26.85], [2.63, 6.34, 26.85], [1.3, 8.64, 26.83], [1.29, 5.62, 24.62], [5.31, 7.8, 24.66], [2.61, 7.82, 24.67], [3.99, 5.53, 24.69], [3.96, 8.55, 22.56], [5.29, 6.31, 22.26], [2.66, 6.25, 22.56], [1.24, 8.63, 22.47], [1.3, 5.45, 19.89], [0.17, 7.7, 19.92], [2.69, 7.7, 20.66], [4.0, 5.44, 20.06], [3.97, 3.91, 31.15], [5.31, 1.69, 31.16], [2.62, 1.69, 31.16], [1.29, 4.0, 31.5], [1.3, 0.95, 29.04], [0.01, 3.21, 29.05], [2.58, 3.21, 29.05], [3.97, 0.91, 29.02], [3.97, 3.88, 26.87], [5.3, 1.71, 26.85], [2.63, 1.71, 26.85], [1.3, 4.01, 26.83], [1.31, 1.0, 24.66], [5.33, 3.19, 24.67], [2.62, 3.18, 24.65], [3.95, 0.9, 24.68], [3.98, 3.93, 22.6], [5.3, 1.64, 22.56], [2.7, 1.69, 22.24], [1.36, 3.98, 22.41], [1.31, 0.84, 19.91], [5.13, 3.06, 20.66], [2.47, 3.08, 19.92], [3.95, 0.76, 20.04]], "relaxed_positions_A": [[4.04, 0.75, 6.91], [1.32, 0.75, 6.9], [2.67, 3.11, 6.91], [0.0, 3.08, 8.39], [2.67, 1.54, 9.01], [0.0, 9.26, 9.52], [1.34, 2.31, 11.18], [4.01, 2.31, 11.18], [2.67, 9.25, 11.18], [0.0, 0.0, 12.82], [5.34, 3.09, 13.37], [2.67, 1.55, 13.92], [4.0, 3.87, 15.56], [1.33, 3.87, 15.55], [5.34, 1.55, 15.56], [2.66, 1.57, 17.15], [0.02, 9.27, 17.74], [0.03, 3.1, 18.11], [1.36, 5.38, 6.91], [3.99, 5.38, 6.9], [0.0, 7.74, 6.91], [2.67, 7.71, 8.39], [0.0, 6.17, 9.01], [2.67, 4.63, 9.52], [4.01, 6.94, 11.18], [1.34, 6.94, 11.18], [5.34, 4.63, 11.18], [2.67, 4.63, 12.82], [2.67, 7.72, 13.37], [5.34, 6.18, 13.92], [1.34, 8.5, 15.55], [4.01, 8.5, 15.56], [2.67, 6.18, 15.56], [0.01, 6.19, 17.15], [2.64, 4.63, 17.74], [2.65, 7.73, 18.1], [3.97, 8.5, 31.22], [5.32, 6.29, 31.22], [2.63, 6.29, 31.22], [1.3, 8.59, 31.56], [1.3, 5.55, 29.1], [0.02, 7.81, 29.11], [2.58, 7.81, 29.11], [3.97, 5.5, 29.09], [3.97, 8.47, 26.93], [5.31, 6.31, 26.92], [2.64, 6.31, 26.92], [1.3, 8.61, 26.89], [1.29, 5.6, 24.68], [5.32, 7.78, 24.69], [2.61, 7.79, 24.7], [3.99, 5.49, 24.74], [3.95, 8.52, 22.57], [5.27, 6.29, 22.3], [2.66, 6.25, 22.59], [1.22, 8.62, 22.46], [1.34, 5.46, 19.85], [0.17, 7.71, 19.84], [2.69, 7.66, 20.66], [4.05, 5.43, 20.03], [3.97, 3.88, 31.22], [5.32, 1.66, 31.22], [2.63, 1.66, 31.22], [1.3, 3.97, 31.56], [1.3, 0.92, 29.1], [0.02, 3.18, 29.11], [2.58, 3.18, 29.11], [3.97, 0.88, 29.09], [3.97, 3.85, 26.93], [5.31, 1.68, 26.92], [2.64, 1.68, 26.92], [1.3, 3.98, 26.89], [1.31, 0.97, 24.7], [5.34, 3.17, 24.7], [2.62, 3.15, 24.69], [3.95, 0.86, 24.73], [4.0, 3.9, 22.6], [5.31, 1.63, 22.59], [2.7, 1.66, 22.28], [1.38, 3.98, 22.42], [1.29, 0.84, 19.87], [5.17, 3.02, 20.66], [2.48, 3.08, 19.85], [3.92, 0.76, 20.02]], "largest_force_eV_per_A": 0.033}, "run_times": ["structure search with the learned potential PET-MAD and D3 (84 atoms): 176 s on 16 vCPUs (AMD EPYC).", "r²SCAN+rVV10 relaxation of a slab in our DFT code, 7 runs (36 to 84 atoms): 66 to 522 s each on 16 vCPUs (AMD EPYC, Intel Xeon).", "r²SCAN+rVV10 single point of a slab in our DFT code, 7 runs (36 to 84 atoms): 26 to 295 s each on 16 vCPUs (AMD EPYC)."]}